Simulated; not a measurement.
{"formula": "Ca2Fe3O8", "space_group": "P-1", "property": "magnetic ordering temperature, exchange couplings and magnons", "method": {"name": "r²SCAN linear response, with a classical Monte Carlo", "program": "The DFT code and UppASD 6.0.2"}, "notes": ["The spins are turned slightly, with all the electrons free to relax, and the energy is mapped on E = −Σ J e·e over pairs of unit vectors, so a positive J favours parallel spins.", "The magnons are from linear spin-wave theory without anisotropy.", "The response leaves out the U with which the crystal was relaxed.", "The Curie–Weiss temperature is much rougher than an ordering temperature, and can have the wrong sign where couplings compete.", "A coupling's neighbours are the number of such pairs that an atom of its first site has, on average.", "With the same couplings, quantum spins S would have mean-field and Curie–Weiss temperatures (S + 1)/S times as large as these classical ones.", "An element's sites are numbered as they come in the structure.", "The remaining notes are on the crystal's structure and ground state.", "In our tests on oxides, the gap in r²SCAN with a U missed measured ones by 0.5 eV on average, and was about as often too wide as too narrow.", "r²SCAN+U can choose the wrong magnetic order, or give one to a crystal that really has none."], "caution": "Some of these results are doubtful; see the notes after them.", "values": {"neel_temperature_K": 203, "mean_field_temperature_K": 512, "curie_weiss_temperature_K": -551, "model_keeps_the_order": true, "magnon_bandwidth_meV": 72, "fastest_magnon_speed_km_per_s": 24, "slowest_magnon_speed_km_per_s": 3.3, "mean_spins_with_what_they_induce_μB": {"Fe1": 3.82, "Fe2": 3.82}, "chief_couplings": [{"pair": "Fe2–Fe2", "distance_Å": 2.8, "neighbours": 1, "spins": "opposed", "J_meV": -58.7}, {"pair": "Fe2–Fe2", "distance_Å": 3.47, "neighbours": 1, "spins": "parallel", "J_meV": -4.9}, {"pair": "Fe2–Fe2", "distance_Å": 6.38, "neighbours": 1, "spins": "parallel", "J_meV": 2.0}, {"pair": "Fe2–Fe2", "distance_Å": 6.38, "neighbours": 2, "spins": "opposed", "J_meV": 0.0}, {"pair": "Fe1–Fe2", "distance_Å": 2.84, "neighbours": 2, "spins": "opposed", "J_meV": -51.2}, {"pair": "Fe1–Fe2", "distance_Å": 3.19, "neighbours": 2, "spins": "opposed", "J_meV": -20.6}, {"pair": "Fe1–Fe2", "distance_Å": 5.05, "neighbours": 2, "spins": "parallel", "J_meV": -0.9}]}, "structure": {"cell": {"a": 4.946, "b": 6.237, "c": 6.28, "alpha": 118.71, "beta": 107.32, "gamma": 93.69}, "sites": [["Ca", "2i", 0.1603, 0.7292, 0.4462], ["Fe", "1a", 0, 0, 0], ["Fe", "2i", 0.4898, 0.288, 0.0242], ["O", "2i", 0.0971, 0.1014, 0.7905], ["O", "2i", 0.1312, 0.6707, 0.7983], ["O", "2i", 0.3872, 0.1674, 0.2171], ["O", "2i", 0.4591, 0.6433, 0.211]], "relaxed_in": "r²SCAN+U (U = 2.5 eV on Fe)", "starting_structure": "a calculated one from the Materials Project"}, "ground_state": {"method": "r²SCAN+U", "program": "dft", "energy_above_hull_meV_per_atom": 40, "magnetic_order": "antiferromagnetic"}, "notes_on_the_results": {"notes": ["In this calculation it is an insulator.", "All of one atom's couplings add up to: Fe1 +141, Fe2 +128 meV. In such a sum each counts as positive where it favours this order. The model fades them out between 7 and 14 Å, and each sum is of the faded ones, though the chief couplings are given whole. In the model, parallel spins lie 137 meV per spin above this order, with the structure held.", "In the model this order is stable against every small turn, so no spiral, canting or other order lies lower.", "In one direction its order has next to no stiffness, since its layers or chains are hardly coupled or since couplings cancel, and a lone layer or chain of such spins never quite orders. So the Monte Carlo's figure is only an estimate: the temperature at which the order spreads across the finite sample that was simulated, or across one of its layers. Whether and where the real crystal orders would depend on its anisotropy and on quantum fluctuations, which are left out.", "The response is on a k-mesh of 72 points, with a smearing of 0.05 eV.", "For Cr, Mn, Fe and Ni, r²SCAN's couplings are usually too strong (judging by Alaei et al., arXiv:2504.15764). Classical spins order too low, which partly hides that in the temperature."]}, "run_times": {"this_property": ["r²SCAN single point (26 atoms, 60 k-points, spin-polarised, light settings): 30 s on 16 vCPUs (AMD EPYC).", "r²SCAN single point with exchange couplings (26 atoms, 72 k-points, spin-polarised): 3.3 min on 16 vCPUs (Intel Xeon).", "UppASD, classical Heisenberg Monte Carlo temperature scan with the model's ground state and spin waves (6 spins and 670 couplings per cell, supercells of some thousands of spins): 2.2 min on 2 vCPUs (AMD EPYC).", "Together these used 65 vCPU-minutes."]}}